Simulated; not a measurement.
{"formula": "K2BiScTe4", "space_group": "P2/m", "property": "refractive index and optical absorption", "method": {"name": "r²SCAN with spin–orbit coupling, by independent particles, with the shift that would give HSE06's gap without the coupling, and without excitons, local fields or phonons", "program": "dft", "known_error": "In our tests it missed 15 measured gaps of compounds of Tl, Pb or Bi by 0.4 eV on average, mostly too low, and eight refractive indices were 4% too high."}, "notes": ["Each transition is smeared by 0.1 eV, which limits how well an onset is placed.", "The remaining notes are on the crystal's structure and ground state.", "Without spin–orbit coupling, the gap in r²SCAN+rVV10 of a compound of Pb, Bi or Po can be far wider than the real one, as it is in PbTe and Bi₂Te₃.", "With spin–orbit coupling a gap in r²SCAN+rVV10 is usually too narrow, so it needn't be nearer the real one than the gap without."], "structure": {"cell": {"a": 7.704, "b": 4.4, "c": 8.467, "beta": 107.2}, "sites": [["K", "1a", 0, 0, 0], ["K", "1e", 0.5, 0.5, 0], ["Bi", "1f", 0, 0.5, 0.5], ["Sc", "1g", 0.5, 0, 0.5], ["Te", "2m", 0.252, 0, 0.7097], ["Te", "2n", 0.2792, 0.5, 0.2975]], "relaxed_in": "r²SCAN+rVV10", "starting_structure": "a calculated one from the Alexandria database"}, "values": {"refractive_index_at_long_wavelengths": 3.1, "electronic_permittivity": 9.61, "refractive_index_at_589_nm": 4.03, "refractive_index_at_589_nm_by_polarisation": {"nearly perpendicular to the ab plane": 3.21, "along b": 3.95, "at 4° from a": 4.85}, "birefringence_at_long_wavelengths": 0.533, "birefringence_at_589_nm": 1.633, "abbe_number": null, "onset_of_direct_absorption_at_1_per_μm_eV": 1.5, "onset_above_band_gap_eV": 0.04, "onset_of_direct_absorption_at_10_per_μm_eV": 1.84, "direct_absorption_at_589_nm_per_μm": 27, "efficiency_of_an_ideal_solar_cell_0.5_μm_thick_by_direct_absorption_percent": 31.0}, "ground_state": {"method": "r²SCAN+rVV10", "program": "dft", "energy_above_hull_meV_per_atom": 8, "magnetic_order": "none"}, "notes_on_the_results": {"notes": ["Every transition is moved up by 0.29 eV, which without the coupling would make the least direct gap 2.17 eV, as in HSE06. The coupling narrows r²SCAN's least direct gap by 0.71 eV, to 1.17 eV, which the shift makes 1.46 eV. The band gap is taken as 1.46 eV too, since the change in r²SCAN's would leave the one in HSE06 at 1.55 eV, above that direct gap.", "Some polarisation reaches 1 per μm at 1.46 eV, and at 1.70 eV all of them do, a spread of 0.24 eV. The first polarisation lies along b and the last nearly perpendicular to the ab plane, 90° apart.", "Up to 8 eV, the mean ε₂, smoothed by 0.1 eV, has peaks of 11 at 2.3 eV and 12 at 4.0 eV.", "Light of 589 nm lies above the direct gap, so the index there is the real part of a complex one, which we haven't tested and which can change fast with the wavelength. The mean index doesn't rise from 656 nm to 486, where it is 4.13 and 3.18, so it has no Abbe number.", "Sunlight (AM1.5G) offers 30.5 mA/cm² above the band gap of 1.46 eV, of which a film 500 nm thick on a mirror, with no reflection at its front, absorbs 29.0. With only the radiative loss of a perfect absorber with that gap, a film's efficiency would be 31.0%.", "Without the coupling, by the same functional and shift, absorption would reach 1 per μm at 2.17 eV, which is 0.03 eV above its band gap of 2.14 eV; the spread between polarisations would be 0.20 eV; the index at 589 nm would be 3.89; a film's efficiency would be 19.0%."]}, "run_times": {"this_property": ["r²SCAN single point, 2 runs (8 atoms): 7 s (36 k-points) and 20 s (140 k-points) on 4 vCPUs (Intel Xeon).", "r²SCAN single point with band energies, 3 runs (8 atoms, 36 k-points): from 16 s (bands at 29 k-points) to 24 s (bands at 97 k-points) on 4 vCPUs (Intel Xeon), summing to 57 s.", "HSE06 single point with band energies (8 atoms, 48 k-points, bands at 6 k-points): 14 s on 16 vCPUs (AMD EPYC).", "r²SCAN+SOC single point with band energies (8 atoms, 36 k-points, with a search for the band edges over many further k-points): 17 s on 16 vCPUs (AMD EPYC).", "r²SCAN+SOC single point with independent-particle optics (8 atoms, 50 k-points, 1,350-point k-mesh for the optics, 214 bands): 3.6 min on 16 vCPUs (AMD EPYC).", "r²SCAN single point with independent-particle optics (8 atoms, 50 k-points, 1,350-point k-mesh for the optics, 107 bands): 35 s on 16 vCPUs (AMD EPYC).", "r²SCAN single point with independent-particle optics (8 atoms, 72 k-points, 36-point k-mesh for the optics, 107 bands, k·p interpolation between the k-points): 2.8 min on 4 vCPUs (Intel Xeon).", "Together these used 92 vCPU-minutes."]}}